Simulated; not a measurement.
{"fragment": "cyclo[CH2CH2CHCHCH]", "formula": "C5H7", "face": "η₂-CuAl(001)", "about": "Part of a network of reactions for the thermal atomic layer deposition of CuAl on itself. The slab was cut from the crystal at rev-vdW-DF2's lattice (a = 12.064, b = 4.085, c = 6.914 Å), and is 11.3 Å thick, with its lowest 70% of atoms held and Al and Cu outermost. That cell is monoclinic, with β = 124.9°. In rev-vdW-DF2 it had the lowest surface energy of 43 endings of 6 low-index faces that aren't polar, each in its smallest cell, at chemical potentials midway between those of the film's equilibria with its two neighbouring solids. In rev-vdW-DF2's tests of this slab with Cl, CO and an adatom, a finer k-mesh than the energies' moved an energy of adsorption by up to 0.02 eV (1.6%), a wider cell (where the site was the same) by 0.01 eV (1.1%), and more held layers by 0.05 eV (3.6%), where the percentages are of those energies' mean size. The film is taken to be this form of the crystal, though it may grow in another, or be amorphous.", "method": "Plane-wave PAW DFT. rev-vdW-DF2 made the structures and vibrations, from starts that learned potentials proposed, and r²SCAN+rVV10, optB88-vdW and RPBE are single points on those structures. optB88-vdW is close kin to rev-vdW-DF2, so their agreement shows little, and RPBE has no dispersion, so it binds large fragments too weakly. A star marks what is adsorbed. Each fragment is alone in its cell on a clean face, where a film that grows is crowded and rough. Energies are electronic, with no zero-point energy unless they say so. The slab is Al60Cu55, with its lowest 80 atoms held, in a cell of 1.23 nm² by 27.5 Å, with a dipole correction. Its k-mesh is 2×2 shifted for structures and 3×3 shifted for energies, which are extrapolated from a Gaussian smearing of 0.2 eV. Each energy had a search for lower electronic states. rev-vdW-DF2's also tested for a magnet, and the other methods have spin only where it found one. Free molecules and solids were relaxed in rev-vdW-DF2 too, in cells and meshes of their own, and each method has one cutoff for them and the slab. Atoms count as bonded within 1.22 times the sum of their covalent radii plus 0.1 Å, and hollows of different stacking aren't told apart. Wavenumbers are with the slab held still, so by the reduced mass the stretch of a bond to one of its atoms is too low, by up to about half where that atom is much the lighter.", "search": "The learned potential PET-MAD relaxed 112 starts, which were made by docking it at random sites. It then tried 96 changes to the lowest. Another learned potential relaxed 144 more starts. DFT relaxed 5 of the proposed structures.", "known_errors": ["Against 9 binding energies of H, O and small molecules on Ru, Rh and Ir, derived from measurements, the mean absolute error was 0.33 eV (29% of the mean size) in rev-vdW-DF2, 0.49 (43%) in r²SCAN+rVV10, 0.33 (29%) in optB88-vdW and 0.29 (25%) in RPBE. In rev-vdW-DF2, all of them were too strong. RPBE's error is mostly that of NH₃ and two alkanes, which it binds too weakly or not at all. In rev-vdW-DF2, 7 differences between them of over 0.2 eV (0.61 on average) were 25% off, and 100% had the right sign. So rev-vdW-DF2 missed our pass mark (0.2 eV and 25%, with differences under 50% off and 85% right in sign). Trends between faces are barely tested. No measured case had a halogen, a precursor or a large ligand, or was on Mo or a compound.", "A random 75 early fragments were searched again, about three times as hard and from another seed. In rev-vdW-DF2 that found a state over 0.1 eV lower (3% of a mean formation energy) in 6 of them, by at most 0.8 eV. The larger ones among them had had about 50 to 65 starts on PET-MAD, where later ones have 112."], "formation_energy_eV": {"reaction": "5 CH4(g) → cyclo[CH2CH2CHCHCH]* + 6.5 H2(g)", "rev-vdW-DF2": 3.99, "r²SCAN+rVV10": 4.73, "optB88-vdW": 3.83, "RPBE": 5.54, "range": "1.71 eV, 38% of their mean size (0.90 eV without RPBE)", "signs": "agree"}, "in_rev-vdW-DF2": {"bonded": "C to 1 Al (×3)", "bonds_to_the_slab_Å": {"C1–Al(s)": [2.03], "C3–Al(s)": [2.05], "C11–Al(s)": [2.05]}, "own_bonds_Å": {"C1–C3": 1.55, "C3–C5": 1.56, "C5–C8": 1.54, "C1–C11": 1.54, "C8–C11": 1.54}, "bader_charge_e": -1.87, "bader_charges_e": {"C1": -0.59, "C3": -0.59, "C5": 0.02, "C8": 0.04, "C11": -0.58}, "work_function_eV": {"clean": 4.09, "with_it": 4.21}, "largest_move_of_a_slab_atom_Å": 0.5, "poses_and_their_eV_above_it_on_the_structures_mesh": [["C to 1 Al (×3)", 0.0], ["C to 1 Al (×2)", 0.12], ["C to 1 Al (×2)", 0.15]], "structure_Å": "C1 0.00 0.00 1.90; H2 0.43 0.62 2.72; C3 0.48 -1.47 2.07; H4 1.42 -1.49 2.66; C5 -0.67 -2.20 2.82; H6 -0.32 -2.74 3.72; H7 -1.15 -2.98 2.18; C8 -1.73 -1.13 3.15; H9 -2.75 -1.55 3.20; H10 -1.51 -0.69 4.14; C11 -1.53 -0.06 2.07; H12 -1.94 0.93 2.38; Al(s) 0.60 0.94 0.21; Al(s) 0.87 -2.40 0.29; Al(s) -2.49 -0.44 0.29"}, "run_times": ["a search for a fragment's poses with the learned potential PET-MAD (127 atoms): 728 s on 16 vCPUs (AMD EPYC).", "relaxations with a learned potential, and not DFT (127 atoms): 23 s on one shared H100.", "rev-vdW-DF2 relaxation of a slab, 6 runs (115 to 127 atoms): 106 to 757 s each on 16 vCPUs (AMD EPYC, Intel Xeon).", "rev-vdW-DF2 single point on a slab, with a search for lower electronic states, 3 runs (115 to 127 atoms): 61 to 913 s each on 16 vCPUs (Intel Xeon).", "r²SCAN+rVV10 single point on a slab, with a search for lower electronic states, 2 runs (115 to 127 atoms): 171 to 189 s each on 16 vCPUs (AMD EPYC).", "optB88-vdW single point on a slab, with a search for lower electronic states, 2 runs (115 to 127 atoms): 79 to 266 s each on 16 vCPUs (AMD EPYC, Intel Xeon).", "RPBE single point on a slab, with a search for lower electronic states, 2 runs (115 to 127 atoms): 43 to 59 s each on 16 vCPUs (AMD EPYC).", "rev-vdW-DF2 force constants of an adsorbate by finite differences in the DFT code, 2 runs (127 atoms): 665 to 2,160 s each on 16 vCPUs (AMD EPYC, Intel Xeon)."]}